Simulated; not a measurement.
{"series": "Permittivity and gap: rutile TiO₂ with 1 Al for Ti and 1 F for O in 8 formula units, in the lowest arrangement found, as a (110) film under biaxial strain", "what_changes": "the strain", "about": "These values are gathered from the members' own records, and the series may have further members that aren't given here. A pair of members is compared in the methods that have both. The methods disagree on it if two put it in opposite orders, each by more than any stated margin, and it's otherwise too close to tell if one is within that margin. Signs are counted likewise. A percentage is null where the mean size is within the margin. Agreement between methods doesn't show that they're right.", "quantities": [{"quantity": "1000 over the static permittivity normal to the film", "methods_and_checks": ["DFT in VASP at 0 K, in small ordered cells, from structures that the learned potential PET-MAD proposed. Each functional has its own relaxations. A ferroelectric cell's permittivity is that of one frozen domain. So a dopant or strain that makes it more polar can lower it here, and yet raise it at room temperature, by bringing the Curie point nearer. No such permittivity has a check against measurements. Of the checks against measurements that bear on such cells, r²SCAN+rVV10 passed 1 and missed 4, as the members' records say. It missed the check of changes with doping and alloying. A doped cell is one arrangement in one shape of cell, either of which can decide the sign of a change. Undoped rutile TiO₂ is much too soft here. Its permittivity in r²SCAN+rVV10 is about 270 along a and 440 along c, against a measured 90 and 167 at room temperature, and 115 and 251 at 4 K (Samara and Peercy). So it probably turns polar too readily with strain or dopants. In PBEsol even the stress-free crystal distorts, by its vibration at (½, ½, ¼), which the real one doesn't."], "members": [{"member": "−2%", "note": "By formal charges, its ions' shifts give a polarisation in µC/cm² of 12.1 in r²SCAN+rVV10, 14 in PBEsol and 11.5 in the LDA. Its own record lists a doubt.", "r²SCAN+rVV10": 11.6, "PBEsol": 12.8, "LDA": 12.4}, {"member": "0%", "note": "By formal charges, its ions' shifts give a polarisation in µC/cm² of 9.2 in r²SCAN+rVV10, 10.3 in PBEsol and 9 in the LDA. Its own record lists a doubt.", "r²SCAN+rVV10": 12.0, "PBEsol": 11.5, "LDA": 9.8}, {"member": "+2%", "note": "By formal charges, its ions' shifts give a polarisation in µC/cm² of 2.2 in r²SCAN+rVV10, 3.2 in PBEsol and 1.6 in the LDA. Its own record lists a doubt.", "r²SCAN+rVV10": 13.8, "PBEsol": 13.1, "LDA": 14.0}], "agreement": {"margin": 0.4, "all methods": {"on_each_member's_sign": {"agree": 3, "disagree": 0}, "on_each_pair's_order": {"agree": 1, "disagree": 0, "too_close_to_tell": 2}}, "PBEsol against r²SCAN+rVV10": {"on_each_member's_sign": {"agree": 3, "disagree": 0}, "on_each_pair's_order": {"agree": 1, "disagree": 0, "too_close_to_tell": 2}, "mean_difference": 0.0, "mean_absolute_difference_as_percent_of_the_mean_size": 6.4, "mean_absolute_difference_in_changes_between_members_as_percent_of_their_mean_size": 86.4}, "LDA against r²SCAN+rVV10": {"on_each_member's_sign": {"agree": 3, "disagree": 0}, "on_each_pair's_order": {"agree": 2, "disagree": 0, "too_close_to_tell": 1}, "mean_difference": -0.4, "mean_absolute_difference_as_percent_of_the_mean_size": 8.6, "mean_absolute_difference_in_changes_between_members_as_percent_of_their_mean_size": 136.4}}}, {"quantity": "1000 over the mean static permittivity", "methods_and_checks": ["DFT in VASP at 0 K, in small ordered cells, from structures that the learned potential PET-MAD proposed. Each functional has its own relaxations. A ferroelectric cell's permittivity is that of one frozen domain. So a dopant or strain that makes it more polar can lower it here, and yet raise it at room temperature, by bringing the Curie point nearer. No such permittivity has a check against measurements. Of the checks against measurements that bear on such cells, r²SCAN+rVV10 passed 1 and missed 4, as the members' records say. It missed the check of changes with doping and alloying. A doped cell is one arrangement in one shape of cell, either of which can decide the sign of a change. Undoped rutile TiO₂ is much too soft here. Its permittivity in r²SCAN+rVV10 is about 270 along a and 440 along c, against a measured 90 and 167 at room temperature, and 115 and 251 at 4 K (Samara and Peercy). So it probably turns polar too readily with strain or dopants. In PBEsol even the stress-free crystal distorts, by its vibration at (½, ½, ¼), which the real one doesn't."], "members": [{"member": "−2%", "note": "By formal charges, its ions' shifts give a polarisation in µC/cm² of 12.1 in r²SCAN+rVV10, 14 in PBEsol and 11.5 in the LDA. Its own record lists a doubt.", "r²SCAN+rVV10": 17.5, "PBEsol": 17.7, "LDA": 18.0}, {"member": "0%", "note": "By formal charges, its ions' shifts give a polarisation in µC/cm² of 9.2 in r²SCAN+rVV10, 10.3 in PBEsol and 9 in the LDA. Its own record lists a doubt.", "r²SCAN+rVV10": 11.1, "PBEsol": 8.9, "LDA": 10.5}, {"member": "+2%", "note": "By formal charges, its ions' shifts give a polarisation in µC/cm² of 2.2 in r²SCAN+rVV10, 3.2 in PBEsol and 1.6 in the LDA. Its own record lists a doubt.", "r²SCAN+rVV10": 7.3, "PBEsol": 7.7, "LDA": 5.7}], "agreement": {"margin": 0.4, "all methods": {"on_each_member's_sign": {"agree": 3, "disagree": 0}, "on_each_pair's_order": {"agree": 3, "disagree": 0}}, "PBEsol against r²SCAN+rVV10": {"on_each_member's_sign": {"agree": 3, "disagree": 0}, "on_each_pair's_order": {"agree": 3, "disagree": 0}, "mean_difference": -0.533, "mean_absolute_difference_as_percent_of_the_mean_size": 7.8, "mean_absolute_difference_in_changes_between_members_as_percent_of_their_mean_size": 25.5}, "LDA against r²SCAN+rVV10": {"on_each_member's_sign": {"agree": 3, "disagree": 0}, "on_each_pair's_order": {"agree": 3, "disagree": 0}, "mean_difference": -0.567, "mean_absolute_difference_as_percent_of_the_mean_size": 7.5, "mean_absolute_difference_in_changes_between_members_as_percent_of_their_mean_size": 20.6}}}, {"quantity": "the permittivity between fields of ±1 MV/cm normal to the film", "methods_and_checks": ["DFT in VASP at 0 K, in small ordered cells, from structures that the learned potential PET-MAD proposed. Each functional has its own relaxations. Of the checks against measurements that bear on such cells, r²SCAN+rVV10 passed none and missed 1, as the members' records say. A doped cell is one arrangement in one shape of cell, either of which can decide the sign of a change."], "members": [{"member": "−2%", "note": "Its own record lists a doubt.", "r²SCAN+rVV10": 86.6, "PBEsol": 93.9, "LDA": 84.4}, {"member": "0%", "note": "Its own record lists a doubt.", "r²SCAN+rVV10": 130.0, "PBEsol": 148.0, "LDA": 112.0}, {"member": "+2%", "note": "Its own record lists a doubt.", "r²SCAN+rVV10": 76.3, "PBEsol": 84.2, "LDA": 71.5}], "agreement": {"margin": 3.4, "all methods": {"on_each_member's_sign": {"agree": 3, "disagree": 0}, "on_each_pair's_order": {"agree": 3, "disagree": 0}}, "PBEsol against r²SCAN+rVV10": {"on_each_member's_sign": {"agree": 3, "disagree": 0}, "on_each_pair's_order": {"agree": 3, "disagree": 0}, "mean_difference": 11.1, "mean_absolute_difference_as_percent_of_the_mean_size": 11.3, "mean_absolute_difference_in_changes_between_members_as_percent_of_their_mean_size": 19.9}, "LDA against r²SCAN+rVV10": {"on_each_member's_sign": {"agree": 3, "disagree": 0}, "on_each_pair's_order": {"agree": 3, "disagree": 0}, "mean_difference": -8.33, "mean_absolute_difference_as_percent_of_the_mean_size": 8.5, "mean_absolute_difference_in_changes_between_members_as_percent_of_their_mean_size": 29.4}}}, {"quantity": "the gap, in eV", "methods_and_checks": ["DFT in VASP at 0 K, in small ordered cells, from structures that the learned potential PET-MAD proposed. Each functional has its own relaxations, but for the hybrids and any G₀W₀, which are on the r²SCAN+rVV10 structures. Of the checks against measurements that bear on such cells, HSE06 passed 1 and missed none, as the members' records say. A doped cell is one arrangement in one shape of cell, either of which can decide the sign of a change."], "members": [{"member": "−2%", "note": "Its own record lists a doubt.", "r²SCAN+rVV10": 2.49, "PBEsol": 2.13, "LDA": 2.07, "HSE06": 3.71, "dielectric-dependent hybrid": 3.54}, {"member": "0%", "note": "Its own record lists a doubt.", "r²SCAN+rVV10": 2.43, "PBEsol": 2.07, "LDA": 2.04, "HSE06": 3.65, "dielectric-dependent hybrid": 3.45}, {"member": "+2%", "note": "Its own record lists a doubt.", "r²SCAN+rVV10": 2.47, "PBEsol": 2.13, "LDA": 2.07, "HSE06": 3.67, "dielectric-dependent hybrid": 3.5}], "agreement": {"margin": 0.02, "all methods": {"on_each_member's_sign": {"agree": 3, "disagree": 0}, "on_each_pair's_order": {"agree": 1, "disagree": 0, "too_close_to_tell": 2}}, "PBEsol against r²SCAN+rVV10": {"on_each_member's_sign": {"agree": 3, "disagree": 0}, "on_each_pair's_order": {"agree": 2, "disagree": 0, "too_close_to_tell": 1}, "mean_difference": -0.353, "mean_absolute_difference_as_percent_of_the_mean_size": 14.3, "mean_absolute_difference_in_changes_between_members_as_percent_of_their_mean_size": 33.3}, "LDA against r²SCAN+rVV10": {"on_each_member's_sign": {"agree": 3, "disagree": 0}, "on_each_pair's_order": {"agree": 2, "disagree": 0, "too_close_to_tell": 1}, "mean_difference": -0.403, "mean_absolute_difference_as_percent_of_the_mean_size": 16.4, "mean_absolute_difference_in_changes_between_members_as_percent_of_their_mean_size": 50.0}, "HSE06 against r²SCAN+rVV10": {"on_each_member's_sign": {"agree": 3, "disagree": 0}, "on_each_pair's_order": {"agree": 1, "disagree": 0, "too_close_to_tell": 2}, "mean_difference": 1.21, "mean_absolute_difference_as_percent_of_the_mean_size": 49.3, "mean_absolute_difference_in_changes_between_members_as_percent_of_their_mean_size": 33.3}, "dielectric-dependent hybrid against r²SCAN+rVV10": {"on_each_member's_sign": {"agree": 3, "disagree": 0}, "on_each_pair's_order": {"agree": 2, "disagree": 0, "too_close_to_tell": 1}, "mean_difference": 1.03, "mean_absolute_difference_as_percent_of_the_mean_size": 41.9, "mean_absolute_difference_in_changes_between_members_as_percent_of_their_mean_size": 50.0}}}]}